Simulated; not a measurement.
{"formula": "Hf2Ir2Al", "space_group": "Immm", "property": "plasma frequency and Fermi velocity", "method": {"name": "r²SCAN", "program": "The DFT code and BoltzTraP2 26.3.1", "known_error": "In our tests on 28 metals, its plasma frequencies missed the measured ones by 13% in the median and were mostly too high, most of all in the magnets Fe and FeSn, at 1.7 and 2.6 times the measured."}, "notes": ["BoltzTraP2 interpolated the bands from 1024 irreducible k-points. The sums over the Fermi surface are at 300 K, without spin–orbit coupling. The plasma frequency is Drude's, unscreened. All electrons are taken to have one mean free path λ, which isn't calculated. Correlations that make electrons heavier are left out."], "values": {"plasma_frequency_eV": 4.38, "rms_fermi_velocity_1e5_m_per_s": 4.67, "resistivity_times_mean_free_path_1e-16_ohm_m2": 13.6, "lowest_plasma_frequency_eV": 3.13, "highest_plasma_frequency_eV": 5.65, "resistivity_times_mean_free_path_along_best_axis_1e-16_ohm_m2": 8.83, "resistivity_times_mean_free_path_along_worst_axis_1e-16_ohm_m2": 24.2}, "structure": {"cell": {"a": 4.116, "b": 5.555, "c": 7.748}, "sites": [["Hf", "4i", 0, 0, 0.3012], ["Ir", "4g", 0, 0.2613, 0], ["Al", "2b", 0, 0.5, 0.5]], "relaxed_in": "r²SCAN", "starting_structure": "a calculated one from the Alexandria database"}, "ground_state": {"method": "r²SCAN", "program": "dft", "energy_above_hull_meV_per_atom": 80, "magnetic_order": "none"}, "notes_on_the_results": {"notes": ["The plasma frequency is 5.65 eV along a, 4.00 along c and 3.13 along b, with a root mean square of 4.38. On their own k-mesh, these sums have 0.60 states per eV and atom at the Fermi level.", "The resistivity times λ is 8.83 × 10⁻¹⁶ Ω m² along a, 15.3 along c and 24.2 along b, with a harmonic mean of 13.6."]}, "run_times": {"this_property": ["r²SCAN single point with band energies, 4 runs (5 atoms, 576 k-points): from 15 s (bands at 152 k-points) to 22 s (bands at 320 k-points) on 4 vCPUs (AMD EPYC), summing to 75 s.", "r²SCAN single point with band energies (5 atoms, 576 k-points, bands at 1,024 k-points): 10 s on 16 vCPUs (AMD EPYC).", "BoltzTraP2, band interpolation and Boltzmann transport, 3 runs (5 atoms, 4 bands): from 7 s (152 irreducible k-points) to 12 s (1,024 irreducible k-points) on 4 vCPUs (AMD EPYC), summing to 26 s.", "Together these used 9.4 vCPU-minutes."]}}